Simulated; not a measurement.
{"film": "amorphous In–Ga–Zn oxide (In:Ga:Zn = 4:1:1)", "defect": "one added F", "series": "Added F atoms in amorphous In–Ga–Zn oxide (In:Ga:Zn = 4:1:1), from site to site", "method": "Plane-wave PAW DFT in our DFT code, at the one k-point (¼, ¼, ¼) and at the film's own fixed lattice. r²SCAN found the structures, with the middle of a smooth cutoff at 330 eV in the searches and then at 540 eV. HSE06, DD-PBE0 and HISS are single points at those structures, at 510 eV. DD-PBE0 has 1/ε∞ = 0.257 of exact exchange, by the film's calculated ε∞, and HISS is a double range-separated hybrid. An even number of electrons was relaxed without spin, and then tested for a lower magnetic state in r²SCAN, but not in the hybrids. \"HSE06, relaxed\" is no single point, but has each structure converged again in HSE06. At each charge DFT relaxed starting structures about the site. Where a first round of those gave a form of the wanted sort, with an even number of electrons, a learned potential proposed more. The lowest form of that sort was taken, which needn't be the lowest in the cell. Where hops were searched, it then settled, step by step, into any lower minimum that it reaches with its charge kept, either over less than 0.2 eV or, if that minimum is no hop away, by a way no higher than its lowest hop. The film wasn't annealed about it. Only the ion F⁻ was searched, between the film's atoms or in the place of an O that it pushes out. The first starts lay within about 3.5 Å of the chosen O, and were followed wherever they relaxed to. A formation energy has the Fermi level at the same method's conduction edge, counts F from ½F₂ at rest, and has Kumagai and Oba's correction for a charge's images. The edges are from a 2×2×2 mesh through Γ. Electrons that spread over more than a quarter of the atoms are the band's, and give no value. Atoms' charges and spins, lengths and harmonic wavenumbers are r²SCAN's, the last with all but the defect's own atoms held. A free energy adds the ideal gases, those atoms' modes and an O₂'s spin states, less the chosen O's three modes for each O of the film that those atoms include or replace, and no other change in the film's vibrations or edges. To see whether the glass itself had relaxed, each of r²SCAN's forms was undone and relaxed, which can miss a gain. A form one hop away wasn't, and may include one. It's the end of a hop that was recorded, and others may end lower. In, Ga and Zn count as bonded to O, F or N within 2.65, 2.35 and 2.5 Å, and to Cl within 0.35 more. Two anions are bonded within 2.1 Å, or 2.3 with Cl. A metal's count of O leaves out an added O₂. Its bond to O is broken or made if it passes that length by 0.15 Å on both sides. Coordinates are in Å from the middle of the defect's anions, or from the O that has most of a lone hole, as are a form's distances to the chosen site and to other forms. The film's change leaves out any atom that is added or taken out, with its bonds.", "film's_making": "The film is modelled by 7 cubic, periodic and stoichiometric cells of 174 atoms, with no surface and no hydrogen of their own. A learned potential cooled each from a melt, at 10 K/ps from 1,900 to 700 K, at no pressure. 1 more of this film's cells was dropped for beginning to crystallise. r²SCAN relaxed the cells to zero pressure, though a cube keeps a shear stress of about 1 GPa, and aged them: it put a vacancy (neutral, and +2) or a proton at each O, or a hydride beside each metal atom, relaxed, undid that and relaxed again, and kept any form that was over 0.04 eV lower with no O–O or metal–metal bond. A wider search can still find lower ones. A sputtered or ALD film isn't made so, and its structure may differ.", "known_errors": "At 30 sites of ten such defects in three compositions, r²SCAN's search was repeated with up to twice the starts and other random shakes. Of their 55 forms, 51 kept their energy within 0.05 eV. The other four differed by 0.3 to 0.5 eV (20 to 35% of r²SCAN's mean gap), two each way, so a search can miss a lower form. In cells four times as large, relaxed again in r²SCAN at the lower cutoff and with no new search, 55 formation energies moved by 0.13 eV, and 39 levels by 0.12 (root mean squares; both about 9% of that gap). Those of charged added O, of two holes and of two trapped electrons moved by up to 0.5. At the same structures, 16 r²SCAN levels differed in VASP by 0.04 eV, and 47 formation energies by 0.08 (root mean squares; 3 and 6% of that gap).", "lab_check": "No energy or level of this defect in an amorphous film was compared with a measurement, so those and their trends with composition are unchecked. In crystals, the enthalpies of making ZnF₂ and GaF₃ from their metals' oxides and F₂, with O₂ given off, were compared with measured ones, at 298 K and with r²SCAN's harmonic modes. HSE06's were 2.5% off (0.05 eV for each F; a root mean square), within our bar of 0.2 eV, r²SCAN's and DD-PBE0's 3%, and HISS's 6%. HSE06's gap of amorphous InGaZnO₄ is 21% under measured ones, and DD-PBE0's and HISS's are 8 to 9% over.", "cell": {"atoms": "In48 Ga12 Zn12 O102", "side_Å": 13.17, "film's_density_g/cm³": 6.37}, "site": "cell 6, site 86, an O that was chosen at random, apart from its cell's others", "cell's_gap_eV": {"r²SCAN": 1.11, "HSE06": 2.15, "DD-PBE0": 2.91, "HISS": 3.1, "HSE06, relaxed": 2.23}, "calculated_static_permittivity_in_the_correction": 14.0, "charges": [{"charge": "−1", "starting_structures": "45", "it_is": "a fluoride ion", "its_anions": [{"atom": "F", "its_metals_(and_how_many_O_each_has)": "In at 2.16 Å (5 O), In at 2.27 Å (5 O), Zn at 2.41 Å (4 O)", "Bader_charge_e": -0.81}], "from_the_chosen_site_Å": 6.01, "film's_change": {"furthest_move": "O by 0.47 Å"}, "atoms_within_3.5_Å_xyz": "F 0.00 0.00 0.00; In -0.43 1.71 -1.25; In 0.23 -2.26 0.14; Zn 1.39 0.37 1.93; O 1.85 -1.44 1.17; Ga -2.68 -0.43 -0.09; O -1.58 2.19 0.40; O -1.83 -2.05 -0.43; O 2.46 0.05 -1.53; O 0.07 1.47 2.62; O -2.41 -0.24 1.79; O -2.48 0.55 -1.64; O -0.06 0.59 -2.98; O 0.44 -2.18 -2.10; Ga 1.34 -0.58 -2.81; Zn 2.85 1.71 -0.53; O 1.46 2.76 -1.45", "its_own_atoms'_wavenumbers_cm⁻¹": [382, 215, 190], "formation_energy_eV": {"r²SCAN": -3.23, "HSE06": -3.14, "DD-PBE0": -3.49, "HISS": -3.81, "HSE06, relaxed": -3.18}, "of_which_the_images'_correction_in_r²SCAN_eV": 0.08, "to_add_for_a_free_energy_eV": {"against": "1 bar of F₂", "100 °C": 0.32, "250 °C": 0.43}}], "note_on_the_runs": "A run of rough relaxations has up to four, with the time of all and the steps of the longest.", "run_times": ["rough r²SCAN relaxations of a search, in our DFT code, 13 runs (174 to 175 atoms): 85 to 1,774 s each on 4 vCPUs (AMD EPYC, Intel Xeon).", "relaxations with a learned potential, and not DFT (175 atoms): 7 s on one shared H100.", "r²SCAN relaxation and single point, in our DFT code, 2 runs (174 to 175 atoms): 290 to 470 s each on 8 vCPUs (AMD EPYC, Intel Xeon).", "single points in HSE06, DD-PBE0, HISS, with the search for lower states, in our DFT code (175 atoms): 45 s on one H100.", "HSE06 relaxation and single point, in our DFT code (175 atoms): 24 s on one H100.", "r²SCAN force constants by finite differences, in our DFT code, 2 runs (174 to 175 atoms): 218 to 459 s each on 8 vCPUs (AMD EPYC, Intel Xeon).", "the molecule F₂ in each method, with its modes, in our DFT code (2 atoms): 210 s on 8 vCPUs (Intel Xeon).", "rough r²SCAN relaxations of a search, in our DFT code (174 atoms): 61 s on 8 vCPUs (AMD EPYC).", "single points in HSE06, DD-PBE0, HISS, with the search for lower states, in our DFT code (174 atoms): 40 s on one H200.", "HSE06 relaxation and single point, in our DFT code (174 atoms): 30 s on one H200.", "single points in r²SCAN, HSE06, DD-PBE0, HISS, with the search for lower states, in our DFT code (174 atoms): 136 s on one H200.", "single points in HSE06, with the search for lower states, in our DFT code (174 atoms): 39 s on one H200."]}